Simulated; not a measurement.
{"formula": "SnGeSe2", "space_group": "Pmn2_1", "property": "electric field gradients and quadrupole couplings", "method": {"name": "r²SCAN+rVV10", "program": "dft", "known_error": "In our tests on 74 crystals, 83 quadrupole couplings of various elements lay typically 10% from the measured ones, and within 25% four times in five, though small ones can be far off."}, "notes": ["The gradients are for atoms at rest. Vzz is the tensor's principal value of largest size. A coupling is the size of eQVzz/h, for the isotope's tabulated quadrupole moment Q (Stone, IAEA, INDC(NDS)-0833, 2021). A site's number counts its element's sites in the structure's order.", "Spin–orbit coupling is left out, which can move the gradients at and beside Sn. In our tests it moved some heavy elements' by next to nothing, and Bi's in Bi₂Se₃ by over half."], "caution": "The crystal's structure or ground state is in some doubt; see the notes after the results.", "structure": {"cell": {"a": 3.957, "b": 11.177, "c": 4.582}, "sites": [["Sn", "2a", 0, 0.1385, 0], ["Ge", "2a", 0, 0.6231, 0.2657], ["Se", "2a", 0, 0.4015, 0.4047], ["Se", "2a", 0, 0.8943, 0.9075]], "relaxed_in": "r²SCAN+rVV10", "starting_structure": "a calculated one from the Open Quantum Materials Database"}, "values": {"sites": {"Sn": {"Vzz_1e21_V_per_m2": -12.0, "asymmetry": 0.35}, "Ge": {"Vzz_1e21_V_per_m2": -7.49, "asymmetry": 0.16, "Vzz_axis": "at 44° to its shortest bond (to Se)", "isotope": "73Ge", "quadrupole_coupling_size_MHz": 35.5, "highest_NQR_line_MHz": 5.9}, "Se1": {"Vzz_1e21_V_per_m2": -12.7, "asymmetry": 0.14}, "Se2": {"Vzz_1e21_V_per_m2": -6.43, "asymmetry": 0.62}}}, "ground_state": {"method": "r²SCAN+rVV10", "program": "dft", "energy_above_hull_meV_per_atom": 23, "magnetic_order": "none"}, "notes_on_the_results": {"notes": ["By Löwdin's projections, Ge's p orbital along the axis of Vzz holds 0.79 electrons, and the two across it 0.62 each on average. These counts move charge from anions to cations, so they compare only between sites with like neighbours, and to about 0.03 electron. In our tests an imbalance of under 0.2 electron followed the gradient poorly.", "The remaining notes are on the crystal's structure and ground state.", "At its size, the gap in r²SCAN+rVV10 is typically 20 to 40% too narrow, by our tests, and can be under half the real one."]}, "run_times": {"this_property": ["r²SCAN+rVV10 single point with electric field gradients (8 atoms, 192 k-points): 24 s on 4 vCPUs (AMD EPYC).", "r²SCAN+rVV10 single point (8 atoms, 192 k-points): 26 s on 4 vCPUs (AMD EPYC).", "Together these used 3.3 vCPU-minutes."]}}